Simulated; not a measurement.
{"formula": "RbCdAsF6", "space_group": "P312", "property": "effective masses", "method": {"name": "r²SCAN without spin–orbit coupling or phonons, as the bare bands' conductivity masses, averaged over each edge's carriers at 300 K", "program": "The DFT code and BoltzTraP2 26.3.1"}, "notes": ["A carrier's mass is the harmonic mean over directions.", "The distance to the next band is the least at one k-point, among the states within 0.1 eV of the edge.", "Values are capped at 50 mₑ. A heavier mass is only rough, and the interpolation's noise can make it far too light.", "Coordinates of k are in the reciprocal axes of the conventional cell.", "The remaining notes are on the crystal's structure and ground state.", "The gap of a halide in r²SCAN is typically 25 to 35% too narrow, by our tests."], "caution": "Some of these results are doubtful; see the notes after them.", "values": {"electron_mass_mₑ": 4.4, "electron_masses_by_direction_mₑ": {"in the ab plane": 14, "along c": 1.8}, "electron_density_of_states_mass_mₑ": 15, "effective_density_of_conduction_states_at_300_K_per_cm3": 1.4e+21, "conduction_bottom_at": "near k = (0.36, 0, 0)", "distance_to_the_next_conduction_band_eV": 0.54, "hole_mass_mₑ": 11, "hole_masses_by_direction_mₑ": {"in the ab plane": 7.5, "along c": "over 50"}, "hole_density_of_states_mass_mₑ": 15, "effective_density_of_valence_states_at_300_K_per_cm3": 1.5e+21, "valence_top_at": "near k = (0.66, −0.33, 0.23)", "distance_to_the_next_valence_band_eV": 2.09}, "structure": {"cell": {"a": 5.819, "c": 5.86}, "sites": [["Rb", "1a", 0, 0, 0], ["Cd", "1d", "1/3", "2/3", 0.5], ["As", "1f", "2/3", "1/3", 0.5], ["F", "6l", 0.3898, 0.0225, 0.6942]], "relaxed_in": "r²SCAN", "starting_structure": "a calculated one from the Alexandria database"}, "ground_state": {"method": "r²SCAN", "program": "dft", "energy_above_hull_meV_per_atom": 153, "magnetic_order": "none"}, "notes_on_the_results": {"notes": ["Holes, whose edge lies at a point near k = (0.66, −0.33, 0.23): 7.54 mₑ in the ab plane and 60 along c, with a harmonic mean of 10.6. Their density-of-states mass, with all bands and valleys, is 15.3 mₑ. At the edge's own wavevector, the next band lies 2.21 eV lower. Among the states within 0.1 eV of the edge, that vertical distance falls to about 2.09 eV."], "on_the_method": {"known_error": "We have no test on bands as narrow as its electrons' and holes', whose masses depend strongly on the functional, and whose real carriers often hop as small polarons."}}, "run_times": {"this_property": ["r²SCAN single point with band energies, 3 runs (9 atoms, 4×4×4 k-mesh): from 5 s (bands at 3 k-points) to 13 s (bands at 44 k-points) on 4 vCPUs (Intel Xeon), summing to 24 s.", "r²SCAN single point with band energies, 3 runs (9 atoms, 4×4×4 k-mesh): from 12 s to 21 s (both of those: bands at 320 k-points) on 16 vCPUs (Intel Xeon), summing to 46 s.", "BoltzTraP2, band interpolation and Boltzmann transport (9 atoms, 2 bands, 275 irreducible k-points): 4 s on 4 vCPUs (AMD EPYC).", "Together these used 14 vCPU-minutes."]}}